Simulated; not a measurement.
{"reaction": "AlMe2(NHEt) → AlMe2(NH2) + C2H4", "what": "Loss of an alkene from NHEt in (ethylamido)dimethylaluminium, in the gas", "ligands": {"Me": "methyl", "NHEt": "ethylamido", "NH2": "amido"}, "about": "Each species is calculated as one uncharged molecule in vacuum, in its lowest form found, whatever its form in a real solid, liquid or vapour. Molecules are chosen to fill series, and some have never been made.", "series": ["Loss of an alkene from NHEt in MMe2(NHEt), in the gas", "Loss of an alkene from X in AlMe2X, in the gas"], "method": {"program": "The DFT code, in Gaussian basis sets, with all electrons and scalar relativity (X2C).", "structures": "Shapes, conformers and spins were searched with the learned potential OrbMol-v2. The lowest few of each spin were then relaxed in PBE0-D3(BJ), which also gave the harmonic vibrations. That used x2c-TZVPPall on C and H, and the energies' basis on other atoms.", "energies": "Single points on those structures, each with a search for lower electronic states, in x2c-TZVPPall (quadruple zeta from K on) with added diffuse functions, and with no counterpoise correction. Open shells are unrestricted, and so is a singlet where that lowers it. Each species has the spin that is lowest in ωB97M-V, which is the main method. ωB97M(2) is a double hybrid.", "CCSD(T)": "On restricted Hartree–Fock orbitals, in x2c-TZVPPall, plus MP2's change on going to x2c-QZVPPall with added diffuse functions. Hf to Hg instead have cc-pwCVTZ-PP and cc-pwCVQZ-PP, with core potentials. The valence is correlated, with any shells just under it, and the rest is frozen. It isn't extrapolated to a complete basis.", "thermal_terms": "An ideal gas at 1 bar, of rigid rotors with PBE0-D3(BJ)'s unscaled harmonic vibrations. The entropy of modes under about 100 cm⁻¹ is damped by Grimme's formula. Only one conformer counts, so entropies and free energies of floppy molecules are rough. All the methods share these terms, and the spin–orbit shift.", "charges_and_bond_orders": "Intrinsic charges and spin populations come from the DFT code's own form of intrinsic atomic orbitals, and bond orders are Wiberg–Mayer indices in similar orbitals.", "spin_orbit_coupling": "Only degenerate radicals' first-order lowering is counted, from their PBE0 orbitals, or for a free atom from the DFT code's built-in PBE atom."}, "check_against_measurements": "This kind of step is unchecked, as the check had no such case. On 16 measured enthalpies of reductive elimination (of H2, CH4, SiH4 or a halogen, mostly from groups 13 and 14), ωB97M-V is off by a mean of 11 kJ/mol (3.7%), and passes the marks that were set beforehand.", "check_of_the_search": "Of 139 random reactions that were searched again, with 2.5 times the effort and other random starts, 0 of 263 species and 2 of 32 saddles came out over 4 kJ/mol lower. The largest fall in a barrier was 41 kJ/mol (13%). The reaction enthalpies moved by a mean of 0.1 kJ/mol (0.04%). That leaves out 1 whose repeat hadn't ended.", "products_less_reactants": {"enthalpy_at_298_K_kJ_per_mol": {"ωB97M-V": 61.7, "PBE0-D3(BJ)": 76.8, "r²SCAN-D4": 67.1, "ωB97M(2)": 63.8, "CCSD(T)": 58.4}, "agreement": "The 5 values agree on its sign. They span 18 kJ/mol, or 30% of ωB97M-V's.", "its_parts_kJ_per_mol": {"ωB97M-V electronic energy": 74.1, "spin–orbit shift": 0.0, "PBE0-D3(BJ) zero-point energy": -15.8, "heating to 298 K": 3.3}, "PBE0-D3(BJ)_entropy_at_298_K_J_per_mol_K": 145, "ωB97M-V_Gibbs_energy_at_1_bar_kJ_per_mol": {"298 K": 18, "500 K": -13, "700 K": -45}, "D3(BJ)_dispersion's_part_of_PBE0's_value_kJ_per_mol": 8.5}, "barrier": {"path": "One step, in the reactant's spin, in which a hydrogen moves from the alkyl group's second carbon to the ligand's donor atom, whose bond to that group breaks. No other mechanism was searched, and one may be faster.", "no_result": "In 48 tries the learned potential OrbMol-v2 found no saddle point that joins these reactants and products. That doesn't show that there is none."}, "species": [{"species": "AlMe2(NHEt)", "name": "(ethylamido)dimethylaluminium", "formula": "C4H12AlN", "spin": "singlet", "starts_relaxed": {"by the learned potential": 32, "by DFT, until clearly higher": 2}, "in_PBE0-D3(BJ)": {"bonds_to_the_centre": [{"ligand": "Me", "count": 2, "distances_Å": {"Al–C": 1.956}, "bond_order": 0.82, "relaxed_force_constant_N_per_m": 229, "ligand's_intrinsic_charge_e": -0.39}, {"ligand": "NHEt", "count": 1, "distances_Å": {"Al–N": 1.776}, "bond_order": 0.96, "relaxed_force_constant_N_per_m": 376, "ligand's_intrinsic_charge_e": -0.38}], "angles_degrees": {"C–Al–C": [124], "C–Al–N": [117, 118]}, "centre's_charge_e": {"intrinsic": 1.16, "Bader": 2.33}, "dipole_moment_D": 0.44, "highest_filled_level_eV": -6.57, "orbital_gap_eV": 6.18, "zero_point_energy_kJ_per_mol": 403.8, "entropy_at_298_K_J_per_mol_K": 418, "strongest_harmonic_infrared_bands_[cm⁻¹,km/mol]": [[713, 113], [774, 133], [1170, 116], [1220, 66], [3121, 68]], "atoms_Å": "Al 0.000 0.000 0.000; C -1.161 -1.484 -0.524; H -0.848 -2.431 -0.076; H -1.169 -1.621 -1.609; H -2.198 -1.308 -0.223; C 1.509 -0.159 1.230; H 1.188 -0.545 2.202; H 2.015 0.793 1.404; H 2.255 -0.864 0.850; C -0.845 2.424 -2.979; C -1.386 1.961 -1.637; N -0.350 1.597 -0.694; H -1.654 2.695 -3.661; H -0.248 1.637 -3.444; H -0.202 3.300 -2.856; H -2.034 2.744 -1.222; H -2.031 1.090 -1.790; H 0.234 2.387 -0.462"}}, {"species": "AlMe2(NH2)", "name": "amidodimethylaluminium", "formula": "C2H8AlN", "spin": "singlet", "starts_relaxed": {"by the learned potential": 24, "by DFT, until clearly higher": 1}, "in_PBE0-D3(BJ)": {"bonds_to_the_centre": [{"ligand": "Me", "count": 2, "distances_Å": {"Al–C": 1.953}, "bond_order": 0.82, "relaxed_force_constant_N_per_m": 231, "ligand's_intrinsic_charge_e": -0.39}, {"ligand": "NH2", "count": 1, "distances_Å": {"Al–N": 1.774}, "bond_order": 0.97, "relaxed_force_constant_N_per_m": 379, "ligand's_intrinsic_charge_e": -0.4}], "angles_degrees": {"C–Al–C": [123], "C–Al–N": [118]}, "centre's_charge_e": {"intrinsic": 1.19, "Bader": 2.34}, "dipole_moment_D": 0.49, "highest_filled_level_eV": -7.24, "orbital_gap_eV": 6.79, "zero_point_energy_kJ_per_mol": 253.9, "entropy_at_298_K_J_per_mol_K": 344, "strongest_harmonic_infrared_bands_[cm⁻¹,km/mol]": [[419, 156], [757, 184], [838, 182], [1221, 59], [1567, 54]], "atoms_Å": "Al 0.000 0.000 0.000; C -0.128 -1.938 0.197; H -0.367 -2.213 1.229; H -0.928 -2.350 -0.425; H 0.798 -2.453 -0.071; C -1.532 1.200 0.164; H -1.250 2.255 0.125; H -2.255 1.025 -0.638; H -2.068 1.035 1.103; N 1.590 0.707 -0.344; H 2.445 0.187 -0.453; H 1.775 1.691 -0.452"}}, {"species": "C2H4", "name": "ethylene", "formula": "C2H4", "smiles": "C=C", "spin": "singlet"}], "run_times": ["search over shapes, conformers and spins, with the learned potential OrbMol-v2, 3 runs (6 to 18 atoms): 14 to 128 s each on 4 vCPUs (AMD EPYC).", "PBE0-D3(BJ) relaxations and vibrations, in the DFT code (18 atoms): 101 s on 8 vCPUs (AMD EPYC).", "single points in four functionals, with PBE0's charges and bond orders, in the DFT code (18 atoms): 57 s on 8 vCPUs (AMD EPYC).", "PBE0-D3(BJ) relaxations and vibrations, in the DFT code, 2 runs (6 to 12 atoms): 10 to 25 s each on 4 vCPUs (AMD EPYC).", "single points in four functionals, with PBE0's charges and bond orders, in the DFT code, 2 runs (6 to 12 atoms): 17 to 47 s each on 4 vCPUs (AMD EPYC).", "CCSD(T) in a triple-zeta basis, and MP2 in a quadruple-zeta one, in the DFT code (18 atoms): 112 s on 16 vCPUs (AMD EPYC).", "CCSD(T) in a triple-zeta basis, and MP2 in a quadruple-zeta one, in the DFT code (12 atoms): 18 s on 8 vCPUs (AMD EPYC).", "CCSD(T) in a triple-zeta basis, and MP2 in a quadruple-zeta one, in the DFT code (6 atoms): 5 s on 4 vCPUs (AMD EPYC).", "search for the saddle point, with the learned potential OrbMol-v2 (18 atoms): 861 s on 4 vCPUs (Intel Xeon)."]}